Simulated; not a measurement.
{"formula": "C14H12F3NO4", "space_group": "P-1", "property": "relaxed structure and formation energy", "method": {"name": "r²SCAN+rVV10", "program": "dft", "known_error": "On molecular and organic crystals with hydrogen in our tests, none with a Hubbard U, it put 14 formation energies 0.1 eV per atom below their measured enthalpies, and made volumes 5% too small, on average. Its competing phases and elements may have used any of our builds. Put on one zero, their energies agreed within 0.13 meV per atom in nine of ten, but about one magnetic run in fifty ended in another state."}, "notes": ["The hull is built from a list of measured and predicted phases of these elements, in the same method. Most of those were relaxed by a learned potential and then loosely by DFT, which in a few left the potential's cell as it was.", "The formation energy leaves out zero-point energy, which matters with so much hydrogen.", "The cohesive energy is relative to free atoms, and not to free molecules.", "An organic compound can lie far above the hull and still keep, since its bonds change only over high barriers.", "The groups are judged by their atoms' distances, and leave out bonds to metals.", "A label such as C1 counts that element's sites, in the structure's order.", "The formation energy is relative to graphite, H₂ molecules, O₂ molecules, N₂ molecules and F₂ molecules.", "Our list of phases has no other structure of this formula, so none was compared.", "In a crystal of molecules, the gap in r²SCAN+rVV10 was typically 35 to 45% narrower than by G₀W₀ in our tests."], "structure": {"cell": {"a": 7.677, "b": 8.838, "c": 9.947, "alpha": 91.05, "beta": 97.69, "gamma": 100.45}, "sites": [["C", "2i", 0.0374, 0.2876, 0.4848], ["C", "2i", 0.0964, 0.8326, 0.6966], ["C", "2i", 0.1278, 0.8765, 0.8451], ["C", "2i", 0.1506, 0.364, 0.7261], ["C", "2i", 0.1536, 0.3884, 0.5873], ["C", "2i", 0.1711, 0.9057, 0.592], ["C", "2i", 0.276, 0.5109, 0.5478], ["C", "2i", 0.2694, 0.4582, 0.822], ["C", "2i", 0.3102, 0.0367, 0.573], ["C", "2i", 0.3395, 0.7433, 0.1845], ["C", "2i", 0.3636, 0.2129, 0.1553], ["C", "2i", 0.3961, 0.6064, 0.6431], ["C", "2i", 0.3942, 0.5789, 0.7813], ["C", "2i", 0.4536, 0.7743, 0.3205], ["H", "2i", 0.0567, 0.2693, 0.758], ["H", "2i", 0.237, 0.6405, 0.1887], ["H", "2i", 0.2771, 0.5282, 0.4403], ["H", "2i", 0.2713, 0.4399, 0.9295], ["H", "2i", 0.2872, 0.1628, 0.0599], ["H", "2i", 0.2723, 0.8396, 0.158], ["H", "2i", 0.2761, 0.2546, 0.2195], ["H", "2i", 0.378, 0.8046, 0.3989], ["H", "2i", 0.4301, 0.1275, 0.2081], ["H", "2i", 0.418, 0.7231, 0.1046], ["H", "2i", 0.4913, 0.6997, 0.6104], ["H", "2i", 0.5164, 0.6773, 0.3528], ["O", "2i", 0.0836, 0.8279, 0.4752], ["O", "2i", 0.3342, 0.0834, 0.4614], ["O", "2i", 0.4039, 0.0954, 0.6904], ["O", "2i", 0.4922, 0.3384, 0.1183], ["N", "2i", 0.0343, 0.2884, 0.3526], ["F", "2i", 0.0511, 0.7626, 0.9168], ["F", "2i", 0.055, 0.0015, 0.8687], ["F", "2i", 0.301, 0.912, 0.8964]], "relaxed_in": "r²SCAN+rVV10", "before_relaxation": {"source": "a measured one from the Crystallography Open Database", "space_group": "P-1", "cell": {"a": 7.856, "b": 8.957, "c": 10.209, "alpha": 91.81, "beta": 98.09, "gamma": 101.2}, "sites": [["C", "2i", 0.0339, 0.282, 0.4842], ["C", "2i", 0.1035, 0.8397, 0.695], ["C", "2i", 0.1358, 0.8812, 0.8379], ["C", "2i", 0.1503, 0.3632, 0.7218], ["C", "2i", 0.1505, 0.385, 0.5879], ["C", "2i", 0.1767, 0.9092, 0.5922], ["C", "2i", 0.2704, 0.5046, 0.5481], ["C", "2i", 0.271, 0.4573, 0.8156], ["C", "2i", 0.3182, 0.042, 0.5755], ["C", "2i", 0.3449, 0.7379, 0.1777], ["C", "2i", 0.363, 0.2181, 0.1603], ["C", "2i", 0.3923, 0.6015, 0.6427], ["C", "2i", 0.3941, 0.5771, 0.7753], ["C", "2i", 0.4476, 0.7713, 0.3145], ["H", "2i", 0.0667, 0.2833, 0.7491], ["H", "2i", 0.2533, 0.6462, 0.1767], ["H", "2i", 0.2694, 0.5206, 0.4565], ["H", "2i", 0.2712, 0.4414, 0.9072], ["H", "2i", 0.2875, 0.1672, 0.0804], ["H", "2i", 0.2906, 0.8245, 0.1523], ["H", "2i", 0.2915, 0.2596, 0.2179], ["H", "2i", 0.3711, 0.7951, 0.3781], ["H", "2i", 0.422, 0.1444, 0.2077], ["H", "2i", 0.4237, 0.7213, 0.1147], ["H", "2i", 0.4733, 0.6834, 0.6154], ["H", "2i", 0.4964, 0.6818, 0.3438], ["O", "2i", 0.088, 0.831, 0.4758], ["O", "2i", 0.3402, 0.0863, 0.4689], ["O", "2i", 0.4084, 0.0959, 0.6919], ["O", "2i", 0.4914, 0.3392, 0.1237], ["N", "2i", 0.0303, 0.2818, 0.357], ["F", "2i", 0.0584, 0.7678, 0.907], ["F", "2i", 0.0674, 0.0025, 0.8662], ["F", "2i", 0.3039, 0.9153, 0.8905]]}}, "values": {"formation_energy_eV_per_atom": -0.438, "energy_above_hull_meV_per_atom": 291, "cohesive_energy_eV_per_atom": 4.99, "band_gap_eV": 2.52, "gap_is_direct": false, "least_direct_gap_eV": 2.56, "density_g_per_cm3": 1.59, "volume_Å3_per_atom": 9.66, "magnetic_order": "none", "covalent_groups_of_non_metals_per_formula_unit": {"C14H12F3NO4": 1}, "dimensions_of_bonding": 0, "is_polar": false, "nearest_neighbours_Å": {"C–H": 1.08, "C–O": 1.22, "C–N": 1.31, "C–F": 1.34, "C–C": 1.37}, "neighbours": {"C1": "1 N at 1.31 Å, 1 O at 1.35 Å and 1 C at 1.44 Å", "C2": "1 N at 1.36 Å and 2 C at 1.37 and 1.50 Å", "C3": "3 F (2 at 1.34 and 1 at 1.36 Å) and 1 C at 1.50 Å", "C4, C7, C8 and C12": "1 H at 1.08 Å and 2 C at 1.38 to 1.40 Å (C–C–C 119 to 121°)", "C5": "3 C (2 at 1.40 and 1 at 1.44 Å)", "C6 and C13": "1 O at 1.34 to 1.37 Å and 2 C at 1.37 to 1.46 Å", "C9": "2 O at 1.22 and 1.33 Å and 1 C at 1.46 Å", "C10": "3 H at 1.09 Å and 1 C at 1.50 Å", "C11": "3 H at 1.09 Å and 1 O at 1.43 Å", "C14": "2 H at 1.09 Å (109° apart), 1 O at 1.45 Å and 1 C at 1.50 Å (O–C–C 108°)", "H1, H2, H3, H4, H5, H6, H7, H8, H9, H10, H11 and H12": "1 C at 1.08 to 1.09 Å", "O1, O3 and O4": "2 C at 1.33 to 1.45 Å (106 to 118° apart)", "O2": "1 C at 1.22 Å", "N": "2 C at 1.31 and 1.36 Å (105° apart)", "F1, F2 and F3": "1 C at 1.34 to 1.36 Å"}, "lowest_mixture_of_other_formulas": [{"formula": "C", "share_of_atoms": 0.397}, {"formula": "(H3O)F", "space_group": "Pnma", "share_of_atoms": 0.294, "formation_energy_eV_per_atom": -1.363, "structure_is_from": "the Materials Project"}, {"formula": "NH4HCO3", "space_group": "Pccn", "share_of_atoms": 0.147, "formation_energy_eV_per_atom": -0.965, "structure_is_from": "the Materials Project"}, {"formula": "NH4HF2", "space_group": "Pmna", "share_of_atoms": 0.118, "formation_energy_eV_per_atom": -1.183, "structure_is_from": "the Materials Project"}, {"formula": "H2O", "space_group": "R-3", "share_of_atoms": 0.044, "formation_energy_eV_per_atom": -1.067, "structure_is_from": "the Materials Project"}], "energy_above_that_mixture_meV_per_atom": 291}, "measured": ["Measured at 90 K: a = 7.856 Å, b = 8.957 Å, c = 10.209 Å, α = 91.81°, β = 98.09° and γ = 101.20° (Journal of Organic Chemistry, 2012; COD 4026920). The relaxed volume is 5.6% smaller. In the measured cell, the relaxed fractional coordinates put every atom but H within 0.13 Å of its measured place, and every H within 0.23 Å. A measured place of H is often rough, above all where it was found with X-rays, which hardly see H and put it too near the atom that it is bonded to."], "notes_on_the_results": {"notes": ["DFT reaches this structure both by itself and after a learned potential has taken the relaxation's first steps. No distortion of lower symmetry was looked for, except any that an order of spins or orbitals brings, so the crystal may be unstable against one.", "Its volume ends 6% smaller than in the measured structure from which it began. The calculation leaves out thermal and zero-point expansion.", "The strongest bonds, judged by their lengths, form separate C₁₄H₁₂O₄NF₃ groups, and the shortest contact between those is H–O at 2.31 Å. Between atoms other than H it is F–F at 2.85 Å.", "No moments survive from a start with parallel spins.", "The band gap is indirect, from the zone-boundary point k = (0.5, 0, −0.5) to the zone-boundary point k = (0, 0, 0.5). The least direct gap lies at a point near k = (0.28, 0, −0.39). Here k is in the reciprocal axes of the conventional cell."]}, "run_times": {"relaxation_and_ground_state": ["The learned potential PET-MAD, first guess at the structure, which DFT may not use (68 atoms): 29 s on 4 vCPUs (Intel Xeon).", "r²SCAN+rVV10 single point, 2 runs (68 atoms, 18 k-points, spin-polarised): 26 to 39 s each on 16 vCPUs (Intel Xeon).", "r²SCAN+rVV10 relaxation, 4 runs (68 atoms): from 17 s (18 k-points, 2 steps) to 69 s (18 k-points, 15 steps) on 16 vCPUs (Intel Xeon), summing to 2.6 min.", "r²SCAN+rVV10 single point with band energies, 2 runs (68 atoms, 18 k-points): 26 s (bands at 45 k-points) and 43 s (bands at 96 k-points) on 16 vCPUs (Intel Xeon).", "Together these used 79 vCPU-minutes."]}}